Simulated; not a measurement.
{"formula": "ZnGaAlSe4", "space_group": "I-4", "property": "elastic stiffness", "method": {"name": "r²SCAN, from the stresses under strains of about 1% with the atoms relaxed, at 0 K", "program": "dft", "known_error": "In our tests of r²SCAN on semiconductors and insulators without moments, the bulk modulus was typically 6% from the measured one (167 crystals), and the shear modulus 4%, mostly too high (57)."}, "notes": ["The constants are the independent ones, in Voigt's notation, with x along a and y in the plane of a and b.", "The first three moduli are a polycrystal's, as Hill's means of Reuss's and Voigt's bounds, and they give the sound speeds and the Debye temperature. The hydrostatic bulk modulus is a single crystal's, in the limit of zero pressure. The minimum conductivity is Cahill's estimate of what vibrations alone would carry in the same solid fully disordered, at high temperature, and isn't the crystal's.", "An elastically stable crystal can still have unstable vibrations.", "The remaining notes are on the crystal's structure and ground state.", "The gap in r²SCAN is typically 20 to 30% too narrow, by our tests."], "structure": {"cell": {"a": 5.566, "c": 10.94}, "sites": [["Zn", "2a", 0, 0, 0], ["Ga", "2c", 0, 0.5, 0.25], ["Al", "2b", 0, 0, 0.5], ["Se", "8g", 0.2362, 0.2539, 0.6309]], "relaxed_in": "r²SCAN", "starting_structure": "a calculated one from the Open Quantum Materials Database"}, "values": {"bulk_modulus_GPa": 44.5, "shear_modulus_GPa": 27.3, "young_modulus_GPa": 68.1, "poisson_ratio": 0.24, "elastically_stable": true, "elastic_constants_GPa": {"C11": 65.1, "C12": 30.5, "C13": 34.8, "C33": 70.8, "C44": 38.3, "C66": 37.0, "C16": 0.9}, "density_g_per_cm3": 4.68, "hydrostatic_bulk_modulus_GPa": 44.3, "bulk_modulus_bounds_GPa": [44.3, 44.6], "shear_modulus_bounds_GPa": [25.2, 29.4], "universal_anisotropy_index": 0.84, "bulk_over_shear_modulus": 1.63, "young_moduli_along_x_y_z_GPa": [44.2, 44.2, 45.5], "linear_compressibilities_along_x_y_z_per_TPa": [8.28, 8.28, 5.98], "longitudinal_sound_speed_km_per_s": 4.16, "transverse_sound_speed_km_per_s": 2.42, "mean_sound_speed_km_per_s": 2.68, "debye_temperature_K": 276, "minimum_lattice_thermal_conductivity_W_per_m_K": 0.6}, "ground_state": {"method": "r²SCAN", "program": "dft", "energy_above_hull_meV_per_atom": 1, "magnetic_order": "none"}, "run_times": {"this_property": ["r²SCAN relaxation in a fixed cell for the elastic constants, 4 runs (7 atoms, 128 k-points, 5 steps): 12 to 30 s each on 16 vCPUs (AMD EPYC), summing to 76 s.", "r²SCAN relaxation in a fixed cell for the elastic constants (7 atoms, 128 k-points, 3 steps): 22 s on 4 vCPUs (AMD EPYC).", "Together these used 22 vCPU-minutes."]}}